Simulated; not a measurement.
{"formula": "UC10O2N2H10Cl4", "space_group": "P-1", "property": "Bader charges", "method": {"name": "r²SCAN+rVV10, with Bader's analysis of the density", "program": "our DFT code", "known_error": "In our tests on over 100 crystals, our DFT code's and VASP's mean charges of an element differed by 0.01 e in the median, and by about 0.3 e at most, in perchlorates, where our DFT code's match a calculation with all the electrons."}, "notes": ["Sites are numbered by element in the order of the structure's list, and are given only where an element's atoms differ by 0.05 e or more.", "A Bader charge is not an oxidation state: in a salt it's usually smaller, and in an alloy it also counts how the atoms share the space.", "Our own script averages the atoms' charges, and gives any maximum of the density on a bond between two like atoms of a non-metal or metalloid to those atoms.", "The values leave out spin–orbit coupling.", "The remaining notes are on the crystal's structure and ground state.", "In a crystal of molecules, the gap in r²SCAN+rVV10 was typically 35 to 45% narrower than by G₀W₀ in our tests.", "With spin–orbit coupling a gap in r²SCAN+rVV10 is usually too narrow, so it needn't be nearer the real one than the gap without."], "values": {"mean_charges_e": {"N": -1.35, "H": 0.23, "U": 2.88, "C": 0.21, "O": -0.92, "Cl": -0.68}, "charges_of_unlike_sites_e": {"H1": 0.17, "H2": 0.13, "H3": 0.14, "H4": 0.52, "H5": 0.17, "C1": 0.48, "C2": 0.03, "C3": 0.02, "C4": 0.02, "C5": 0.5}, "mean_basin_volumes_Å3": {"N": 13.9, "H": 4.7, "U": 16.1, "C": 10.5, "O": 17.4, "Cl": 33.1}}, "structure": {"cell": {"a": 5.438, "b": 8.581, "c": 8.739, "alpha": 71.08, "beta": 70.86, "gamma": 86.39}, "sites": [["N", "2i", 0.3823, 0.2839, 0.2535], ["H", "2i", 0.1456, 0.4682, 0.172], ["H", "2i", 0.2148, 0.6299, 0.3436], ["H", "2i", 0.2945, 0.7555, 0.4755], ["H", "2i", 0.3543, 0.2227, 0.177], ["H", "2i", 0.3801, 0.896, 0.6596], ["U", "1a", 0, 0, 0], ["C", "2i", 0.265, 0.4261, 0.2539], ["C", "2i", 0.3063, 0.5131, 0.3515], ["C", "2i", 0.418, 0.6981, 0.5513], ["C", "2i", 0.4711, 0.4531, 0.4499], ["C", "2i", 0.4647, 0.7805, 0.6512], ["O", "2i", 0.3265, 0.9437, 0.9228], ["Cl", "2i", 0.0221, 0.926, 0.3171], ["Cl", "2i", 0.1528, 0.3086, 0.9464]], "relaxed_in": "r²SCAN+rVV10", "starting_structure": "a measured one from the Crystallography Open Database"}, "ground_state": {"method": "r²SCAN+rVV10", "program": "our DFT code", "energy_above_hull_meV_per_atom": 181, "magnetic_order": "none"}, "run_times": {"this_property": ["Our DFT code, r²SCAN+rVV10 single point with Bader charges (29 atoms, 112 k-points): 36 s on 16 vCPUs (AMD EPYC)."]}}